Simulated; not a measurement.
{"formula": "InBr3", "space_group": "C2/m", "property": "relaxed structure and ground state", "method": {"name": "SCAN", "program": "VASP 6.6.1", "in_general": "The crystal is relaxed with density functional theory in VASP, a plane-wave PAW code, using SCAN, a meta-GGA functional, with spin. DFT starts from a learned potential's guess (PET-MAD or PET-OMat) where that lies near the starting structure, and from the starting structure too where the guess goes far. A few collinear magnetic orders are tried wherever a moment survives, and the relaxation keeps the starting symmetry unless such an order lowers it. All this is at 0 K, for perfectly ordered crystals, without zero-point energy, spin–orbit coupling, a Hubbard U or long-range dispersion forces. VASP gives the energies, forces and stresses, and our own optimiser moves the atoms and the cell, with the stress corrected for the finite cutoff."}, "structure": {"cell": {"a": 6.79, "b": 11.754, "c": 6.846, "beta": 108.65}, "sites": [["In", "4g", 0, 0.1665, 0], ["Br", "4i", 0.2245, 0, 0.2406], ["Br", "8j", 0.2476, 0.1755, 0.7618]], "relaxed_in": "SCAN", "starting_structure": "a measured one from the Crystallography Open Database", "before_relaxation": {"space_group": "C2/m", "cell": {"a": 6.646, "b": 11.641, "c": 6.633, "beta": 108.99}, "sites": [["In", "4g", 0, 0.1666, 0], ["Br", "4i", 0.2309, 0, 0.2462], ["Br", "8j", 0.2466, 0.1746, 0.7579]]}}, "values": {"volume_Å3_per_atom": 32.36, "density_g_per_cm3": 4.55, "formation_energy_eV_per_atom": -0.968, "band_gap_eV": 3.04, "least_direct_gap_eV": 3.17, "magnetic_order": "none"}, "measured": ["Measured at an unlisted temperature: a = 6.646 Å, b = 11.641 Å, c = 6.633 Å and β = 108.99° (Staffel and Meyer, Zeitschrift für anorganische und allgemeine Chemie 563, 27, 1988; COD 1539511). The relaxed volume is 6.7% larger. In the measured cell, the relaxed fractional coordinates put every atom within 0.05 Å of its measured place."], "notes_on_the_results": {"notes": ["Relaxed InBr₃: space group C2/m, 8 atoms in the primitive cell, 32.36 Å³ per atom, 4.55 g/cm³", "Neighbours: In has 6 Br at 2.69 Å [InBr₆ octahedron, angles 87 to 93°]. Br1 has 2 In at 2.69 Å (93° apart). Br2 has 2 In at 2.69 Å (93° apart). The shortest In–In distance is 3.91 Å.", "The strongest bonds, judged by their lengths, form layers, and the shortest contact between those is Br–Br at 4.00 Å.", "Formation energy: −0.968 eV per atom, from tetragonal In (space group I4/mmm) and solid Br₂ (space group Cmce).", "Magnetism: no moments survive from a start with parallel spins.", "Band gap (SCAN): 3.04 eV, indirect, from the zone-boundary point k = (0, 1, 0) to Γ. The least direct gap is 3.17 eV, at Γ. Here k is in the reciprocal axes of the conventional cell."]}, "run_times": {"this_calculation": ["VASP, SCAN single point (8 atoms, 3×3×3 k-mesh, spin-polarised, light settings): 3.7 min on 4 vCPUs (AMD EPYC).", "The learned potential PET-OMat, finite-difference Hessian to precondition DFT's relaxation, 2 runs (8 atoms): 8 s each on 4 vCPUs (AMD EPYC).", "VASP, SCAN relaxation, 2 runs (8 atoms, 3 steps): 2.4 min (3×3×3 k-mesh) and 5.1 min (84 k-points) on 16 vCPUs (AMD EPYC).", "VASP, SCAN single point with band energies (8 atoms, 32 k-points, bands at 79 k-points): 3.1 min on 16 vCPUs (Intel Xeon).", "Together these used 3.1 vCPU-hours."]}}